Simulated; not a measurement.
{"material": "amorphous SiO₂/largely crystalline HfO₂ with an oxide layer of 75% Sr and 25% Mg", "family": "dipole layers between amorphous silica and largely crystalline hafnia", "design": {"dopant": "Mg", "codopant": "Sr", "share": 75}, "added_cations_1e14_per_cm2": {"Mg": 1.81, "Sr": 5.44}, "method": "Learned potentials made this structure. NEP89 quenched the two films, and PET-MAD relaxed them, and then, with every mass set to 25 u, melted the middle of the stack at 5000 K, held it at 3200 K for 4.5 ps, cooled it to 1400 K in 9 ps and then to 100 K, and relaxed it. r²SCAN at 500 eV (PAW, Γ point, dipole correction) then relaxed it for up to 12 steps, towards 0.12 eV/Å. Atoms tagged 0 stayed where the potentials put them, and those tagged 2 moved as one body. The undoped stacks' and crystalline oxides' values were calculated beforehand in the DFT code, with the same PAW files. A threshold shift is the vacuum step of a blank, which is the same stack with a layer of HfO₂, less this stack's.", "check_against_measurements": "This method missed its check: for six elements, differences between mean shifts were 0.32 V off, where 0.25 was allowed and predicting no change gives 0.44. That supports a large change's direction, and not its size. The other quantities are unchecked. Measured with Sr alone, in other stacks: the most negative of five caps of unknown dose (Kirsch et al., Applied Physics Letters, 2008), whose shifts were 0.25 to 0.6 V in size (Sivasubramani et al., VLSI Symposium 2007).", "limits": "There is no silicon channel, gate metal or fixed charge, and the layer was put at the interface by hand. The potentials have no explicit long-range electrostatics. PET-MAD's energies favour large dipoles more than r²SCAN's do, so it probably exaggerates differences between layers. The slab's free faces can set its gap. The melt's height is fixed by an assumed volume for each oxide, which the added thickness mostly repeats.", "note": "This is one small glass. Its step scatters from glass to glass by 0.6 to 1.2 V, depending on the layer, so only the mean of many is a prediction. A state's shares are as the DFT code divides it among the atoms, and another division would give other shares.", "zero_of_the_shifts": "The blank only adds HfO₂ to HfO₂, which should shift nothing, yet its vacuum step lies 0.26 ± 0.05 V from that of the stack with no layer, for an unknown cause. So the zero of these shifts is unsure by about that much, and those from the blank were mostly more negative than the measured ones.", "threshold_shift_of_all_cells_V": {"mean": -1.016, "standard_error": 0.078, "cells": 127, "mean_from_the_stack_with_no_layer": -0.744}, "r2SCAN": {"vacuum_step_hafnia_less_silica_eV": -0.259, "slab_gap_eV": 3.947, "highest_filled_state_shares": {"O": 0.95, "Si": 0.0, "Hf": 0.05, "Sr": 0.0, "Mg": 0.0}, "lowest_empty_state_shares": {"O": 0.62, "Si": 0.08, "Hf": 0.08, "Sr": 0.2, "Mg": 0.02}, "threshold_shift_V": -0.489, "largest_force_left_eV_per_angstrom": 0.091, "dopants": {"Mg": {"effective_coordination_number": 4.84, "oxygen_bond_angstrom": 2.057, "share_of_its_oxygens_on_Si": 0.09, "share_of_its_oxygens_on_Hf": 0.91}, "Sr": {"effective_coordination_number": 4.67, "oxygen_bond_angstrom": 2.512, "share_of_its_oxygens_on_Si": 0.35, "share_of_its_oxygens_on_Hf": 0.75}}, "Si_O_Si_bridges": 45, "oxygens_on_one_Si": 6, "O_O_bonds": 0}, "structure_from_the_learned_potentials": {"cell_angstrom": [10.5, 10.5, 29.0], "elements": "O Si Si O Si Si O O O O O O O O Si Si O Si O O Si O Si O O O O O O O O O Si Si Si Si O Si O O O O O O O O O Si Si Si O O Si O Si Si Si O O Si O Si O O O O O O O O Si O O O O Hf O Hf Hf O O Hf O O Hf O O O O O O O O O Hf O O O O Hf Hf O Hf Hf Hf O O Hf O Hf O O Hf Hf Hf O Hf O Hf Hf O Hf O O O O O O O O O O O O Hf O O Hf O O Hf Hf O O O O O Sr O O O Mg O Sr Sr Sr Sr Sr Mg O", "tags": "0011110101001001111010101000011110000011100111111000010001011110000010012121122121112112222211121212122112222122222112121111111221211112222112121111111111111111", "positions_angstrom": [[3.792, 8.636, 7.869], [7.759, 6.128, 6.136], [9.744, 1.287, 9.704], [6.094, 1.85, 13.032], [10.496, 8.763, 9.168], [2.271, 9.216, 11.125], [2.529, 9.743, 5.94], [3.947, 5.234, 10.061], [0.84, 8.974, 7.743], [9.606, 7.39, 9.192], [9.82, 1.981, 8.272], [0.315, 0.647, 6.252], [1.008, 8.481, 10.425], [5.934, 2.507, 5.846], [5.158, 8.145, 8.61], [6.413, 0.467, 12.184], [1.895, 3.983, 11.29], [3.229, 0.909, 9.282], [7.696, 10.302, 12.834], [5.305, 6.587, 8.228], [1.603, 0.494, 13.684], [7.894, 6.068, 7.747], [3.433, 4.63, 11.483], [7.062, 10.428, 5.8], [6.492, 3.193, 9.675], [6.581, 5.103, 5.688], [7.075, 1.338, 7.998], [5.059, 8.904, 5.563], [7.426, 7.683, 5.727], [5.357, 8.319, 10.189], [3.266, 8.11, 11.757], [4.58, 3.578, 11.897], [7.826, 3.578, 10.509], [0.003, 4.905, 6.275], [1.467, 10.311, 7.025], [2.9, 5.617, 6.069], [6.392, 8.9, 7.868], [5.436, 4.038, 6.153], [5.759, 4.392, 14.074], [5.465, 7.303, 12.737], [6.335, 0.759, 10.558], [0.161, 3.307, 6.122], [8.515, 2.015, 5.949], [7.327, 3.934, 12.007], [0.286, 10.5, 14.434], [1.79, 10.144, 12.303], [0.573, 1.606, 10.538], [1.702, 2.363, 11.363], [6.099, 1.663, 9.24], [7.073, 1.446, 6.38], [10.377, 5.223, 7.874], [4.625, 1.343, 8.577], [3.629, 8.592, 6.233], [8.704, 4.858, 9.941], [6.535, 8.962, 6.229], [9.963, 1.967, 6.652], [4.356, 5.309, 8.493], [2.876, 0.758, 14.582], [9.2, 5.596, 5.554], [5.936, 3.476, 12.806], [3.148, 9.968, 10.003], [4.883, 8.404, 11.733], [9.66, 10.152, 9.51], [1.372, 5.433, 5.601], [4.016, 4.548, 5.482], [2.956, 5.472, 7.695], [5.168, 4.098, 7.769], [2.117, 0.875, 8.099], [8.678, 2.18, 10.558], [3.246, 7.139, 5.662], [9.157, 5.873, 8.727], [1.39, 2.059, 12.951], [4.429, 7.526, 23.518], [4.45, 3.904, 19.919], [0.932, 10.34, 23.473], [6.067, 10.234, 19.317], [4.479, 9.083, 19.938], [0.931, 3.72, 21.983], [4.432, 8.972, 21.996], [2.102, 7.401, 14.527], [6.183, 5.135, 21.501], [2.684, 5.141, 19.415], [8.057, 6.574, 19.6], [6.571, 6.572, 17.483], [4.43, 3.719, 21.985], [9.36, 1.654, 18.638], [7.931, 3.699, 16.081], [6.183, 10.385, 21.511], [0.93, 5.085, 23.458], [7.928, 10.339, 23.472], [7.933, 5.086, 23.458], [2.681, 5.134, 21.502], [7.882, 4.01, 19.8], [0.732, 2.279, 16.282], [2.687, 9.805, 19.221], [7.928, 2.282, 23.514], [9.081, 6.805, 14.631], [7.928, 7.526, 23.516], [1.276, 0.747, 18.768], [6.18, 6.381, 23.088], [3.917, 6.81, 14.23], [4.429, 2.28, 23.516], [0.931, 8.973, 21.998], [0.755, 2.591, 18.157], [7.94, 2.99, 18.089], [2.681, 2.605, 21.701], [9.681, 7.859, 21.706], [7.931, 8.972, 21.997], [9.679, 10.385, 21.516], [6.322, 5.533, 19.349], [6.18, 7.858, 21.705], [2.68, 10.386, 21.514], [9.68, 6.38, 23.088], [9.679, 1.138, 23.097], [2.68, 6.381, 23.088], [0.892, 9.05, 19.89], [9.869, 5.598, 19.302], [0.931, 2.282, 23.513], [9.83, 10.256, 19.261], [6.18, 1.134, 23.095], [2.664, 3.6, 17.987], [9.275, 5.313, 15.933], [0.168, 4.527, 14.806], [4.668, 2.617, 16.303], [1.199, 6.381, 19.145], [4.096, 0.753, 18.623], [3.052, 8.798, 17.521], [9.68, 2.606, 21.702], [4.435, 10.338, 23.47], [6.079, 9.13, 17.67], [4.432, 5.085, 23.458], [4.225, 5.821, 15.951], [9.601, 6.622, 17.428], [0.9, 3.92, 19.884], [4.784, 7.481, 17.208], [9.681, 5.134, 21.5], [6.179, 2.606, 21.702], [7.929, 3.721, 21.984], [2.681, 7.86, 21.706], [6.111, 4.073, 17.943], [4.578, 2.664, 18.266], [2.68, 1.136, 23.096], [7.908, 9.444, 19.81], [0.931, 7.526, 23.517], [5.162, 9.886, 12.357], [9.395, 9.37, 17.612], [3.112, 5.545, 12.768], [7.28, 8.282, 14.092], [4.98, 8.253, 15.276], [9.767, 4.134, 17.855], [4.34, 6.32, 18.922], [5.808, 4.31, 15.97], [6.519, 1.555, 18.518], [0.588, 6.184, 13.132], [2.573, 3.331, 15.197], [4.535, 0.111, 16.009], [0.672, 8.579, 16.175], [9.558, 2.101, 14.581], [8.048, 7.926, 18.074], [3.028, 1.905, 10.54]]}, "structure_after_r2SCAN": {"cell_angstrom": [10.5, 10.5, 29.0], "elements": "O Si Si O Si Si O O O O O O O O Si Si O Si O O Si O Si O O O O O O O O O Si Si Si Si O Si O O O O O O O O O Si Si Si O O Si O Si Si Si O O Si O Si O O O O O O O O Si O O O O Hf O Hf Hf O O Hf O O Hf O O O O O O O O O Hf O O O O Hf Hf O Hf Hf Hf O O Hf O Hf O O Hf Hf Hf O Hf O Hf Hf O Hf O O O O O O O O O O O O Hf O O Hf O O Hf Hf O O O O O Sr O O O Mg O Sr Sr Sr Sr Sr Mg O", "tags": "0011110101001001111010101000011110000011100111111000010001011110000010012121122121112112222211121212122112222122222112121111111221211112222112121111111111111111", "positions_angstrom": [[3.792, 8.636, 7.869], [7.759, 6.128, 6.136], [9.771, 1.297, 9.717], [6.15, 1.814, 13.035], [10.525, 8.753, 9.177], [2.36, 9.162, 11.079], [2.529, 9.743, 5.94], [3.979, 5.211, 10.056], [0.84, 8.974, 7.743], [9.613, 7.392, 9.19], [9.82, 1.981, 8.272], [0.315, 0.647, 6.252], [1.074, 8.446, 10.394], [5.934, 2.507, 5.846], [5.158, 8.145, 8.61], [6.449, 0.439, 12.154], [1.974, 3.982, 11.343], [3.24, 0.897, 9.267], [7.774, 10.284, 12.718], [5.305, 6.587, 8.228], [1.87, 0.418, 13.676], [7.894, 6.068, 7.747], [3.532, 4.582, 11.484], [7.062, 10.428, 5.8], [6.501, 3.203, 9.649], [6.581, 5.103, 5.688], [7.075, 1.338, 7.998], [5.059, 8.904, 5.563], [7.426, 7.683, 5.727], [5.429, 8.337, 10.167], [3.353, 8.035, 11.667], [4.644, 3.463, 11.821], [7.838, 3.57, 10.483], [0.003, 4.905, 6.275], [1.467, 10.311, 7.025], [2.9, 5.617, 6.069], [6.392, 8.9, 7.868], [5.436, 4.038, 6.153], [5.73, 4.406, 13.987], [5.659, 7.265, 12.637], [6.318, 0.765, 10.545], [0.161, 3.307, 6.122], [8.515, 2.015, 5.949], [7.349, 3.922, 11.982], [0.611, 10.424, 14.508], [1.894, 10.077, 12.273], [0.561, 1.676, 10.583], [1.753, 2.364, 11.384], [6.096, 1.67, 9.234], [7.073, 1.446, 6.38], [10.377, 5.223, 7.874], [4.625, 1.343, 8.577], [3.629, 8.592, 6.233], [8.711, 4.848, 9.922], [6.535, 8.962, 6.229], [9.963, 1.967, 6.652], [4.356, 5.309, 8.493], [3.226, 0.705, 14.431], [9.2, 5.596, 5.554], [5.978, 3.424, 12.759], [3.201, 9.951, 9.964], [4.966, 8.366, 11.715], [9.724, 10.157, 9.539], [1.372, 5.433, 5.601], [4.016, 4.548, 5.482], [2.956, 5.472, 7.695], [5.168, 4.098, 7.769], [2.117, 0.875, 8.099], [8.659, 2.159, 10.533], [3.246, 7.139, 5.662], [9.157, 5.873, 8.727], [1.555, 1.983, 12.962], [4.942, 7.574, 23.359], [4.941, 3.938, 19.764], [1.444, 10.388, 23.314], [6.561, 10.311, 19.155], [5.001, 9.125, 19.774], [1.444, 3.769, 21.824], [4.944, 9.02, 21.837], [2.595, 7.318, 14.594], [6.696, 5.184, 21.342], [3.205, 5.183, 19.25], [8.613, 6.61, 19.491], [7.082, 6.734, 17.457], [4.943, 3.768, 21.826], [9.842, 1.711, 18.475], [8.352, 3.722, 15.892], [6.696, 10.434, 21.352], [1.443, 5.134, 23.299], [8.441, 10.388, 23.313], [8.446, 5.135, 23.299], [3.194, 5.182, 21.343], [8.381, 4.052, 19.656], [1.213, 2.296, 16.16], [3.199, 9.905, 19.127], [8.441, 2.33, 23.355], [9.368, 6.704, 14.411], [8.441, 7.575, 23.357], [1.77, 0.832, 18.67], [6.693, 6.43, 22.929], [4.37, 6.648, 14.274], [4.942, 2.328, 23.357], [1.444, 9.022, 21.839], [1.238, 2.647, 18.026], [8.415, 3.049, 17.955], [3.194, 2.654, 21.542], [10.194, 7.907, 21.547], [8.443, 9.021, 21.838], [10.192, 10.434, 21.357], [6.846, 5.602, 19.229], [6.693, 7.907, 21.546], [3.193, 10.435, 21.354], [10.193, 6.429, 22.929], [10.192, 1.187, 22.938], [3.193, 6.43, 22.929], [1.402, 9.102, 19.724], [10.393, 5.634, 19.143], [1.443, 2.33, 23.354], [10.334, 10.336, 19.137], [6.693, 1.183, 22.936], [3.158, 3.636, 17.826], [9.708, 5.334, 15.786], [0.643, 4.59, 14.723], [5.152, 2.585, 16.158], [1.724, 6.418, 18.888], [4.596, 0.836, 18.555], [3.562, 8.894, 17.415], [10.192, 2.655, 21.543], [4.947, 10.386, 23.311], [6.522, 9.286, 17.472], [4.944, 5.134, 23.299], [4.733, 5.806, 16.044], [10.082, 6.665, 17.248], [1.391, 3.992, 19.721], [5.276, 7.571, 17.174], [10.194, 5.182, 21.341], [6.692, 2.655, 21.543], [8.442, 3.769, 21.824], [3.194, 7.908, 21.547], [6.608, 4.161, 17.795], [5.079, 2.713, 18.12], [3.193, 1.185, 22.937], [8.399, 9.492, 19.648], [1.443, 7.574, 23.358], [5.208, 9.852, 12.349], [9.92, 9.42, 17.516], [3.362, 5.499, 12.777], [7.615, 8.226, 13.92], [5.429, 8.178, 15.18], [10.226, 4.177, 17.689], [4.858, 6.384, 18.867], [6.241, 4.284, 15.841], [7.008, 1.639, 18.386], [1.009, 6.321, 13.108], [3.016, 3.323, 15.064], [4.972, 0.103, 15.803], [1.268, 8.467, 16.328], [9.979, 2.081, 14.6], [8.591, 7.992, 17.988], [3.028, 1.894, 10.509]]}, "run_times": ["melt and quench of 2 cells with the learned potential PET-MAD, 64 runs (160 atoms): 2,063 to 6,401 s each on 4 vCPUs (AMD EPYC, Intel Xeon).", "r²SCAN relaxation, 127 runs (160 atoms): 87 to 799 s each on 16 vCPUs (AMD EPYC, Intel Xeon).", "HSE06 single point, 4 runs (160 atoms): 402 to 529 s each on 16 vCPUs (AMD EPYC)."]}